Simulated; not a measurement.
{"formula": "Cs2NaBiCl6", "space_group": "Fm-3m", "property": "relaxed structure and ground state", "method": {"name": "optB88-vdW", "program": "VASP 6.6.1", "in_general": "The crystal is relaxed with density functional theory in VASP, a plane-wave PAW code, using optB88-vdW, a nonlocal van der Waals functional, with spin. DFT starts from a learned potential's guess (PET-MAD or PET-OMat) where that lies near the starting structure, and from the starting structure too where the guess goes far. A few collinear magnetic orders are tried wherever a moment survives, and the relaxation keeps the starting symmetry unless such an order lowers it. All this is at 0 K, for perfectly ordered crystals, without zero-point energy, spin–orbit coupling or a Hubbard U. VASP gives the energies, forces and stresses, and our own optimiser moves the atoms and the cell, with the stress corrected for the finite cutoff.", "caveats": ["Spin–orbit coupling, which is left out, may narrow this gap. In our tests on 266 insulators with bismuth, pooled over methods from PBE and r²SCAN to hybrids and G₀W₀, it took 0.45 eV off the gap in the median, and up to 1.7."]}, "values": {"volume_Å3_per_atom": 31.75, "density_g_per_cm3": 3.72, "formation_energy_eV_per_atom": -1.876, "band_gap_eV": 3.73, "least_direct_gap_eV": 3.89, "magnetic_order": "none"}, "structure": {"cell": {"a": 10.829}, "sites": [["Cs", "8c", 0.25, 0.25, 0.25], ["Na", "4a", 0, 0, 0], ["Bi", "4b", 0.5, 0.5, 0.5], ["Cl", "24e", 0.2498, 0, 0]], "relaxed_in": "optB88-vdW", "starting_structure": "a measured one from the Crystallography Open Database", "before_relaxation": {"space_group": "Fm-3m", "cell": {"a": 10.843}, "sites": [["Cs", "8c", 0.25, 0.25, 0.25], ["Na", "4a", 0, 0, 0], ["Bi", "4b", 0.5, 0.5, 0.5], ["Cl", "24e", 0.2523, 0, 0]]}}, "measured": ["Measured at 298 K: a = 10.843 Å (Majher et al., Chemistry of Materials, 2019; COD 4002957). The relaxed volume is 0.4% smaller. In the measured cell, the relaxed fractional coordinates put every atom within 0.03 Å of its measured place."], "notes_on_the_results": {"notes": ["Relaxed Cs₂NaBiCl₆: space group Fm-3m, 10 atoms in the primitive cell, 31.75 Å³ per atom, 3.72 g/cm³", "Neighbours: Cs has 12 Cl at 3.83 Å [CsCl₁₂ cuboctahedron]. Na has 6 Cl at 2.70 Å [NaCl₆ octahedron]. Bi has 6 Cl at 2.71 Å [BiCl₆ octahedron]. Cl has 1 Na at 2.70 Å, 1 Bi at 2.71 Å and 4 Cs at 3.83 Å.", "Formation energy: −1.876 eV per atom, from bcc Cs (space group Im-3m), bcc Na (space group Im-3m), rhombohedral Bi (space group R-3m) and Cl₂ molecules.", "Magnetism: no moments survive from a start with parallel spins.", "Band gap (optB88-vdW): 3.73 eV, indirect, from W to L. The least direct gap is 3.89 eV, at L. Spin–orbit coupling, which is left out, may narrow this gap. In our tests on 266 insulators with bismuth, pooled over methods from PBE and r²SCAN to hybrids and G₀W₀, it took 0.45 eV off the gap in the median, and up to 1.7."]}, "run_times": {"this_calculation": ["VASP, optB88-vdW single point, 2 runs (10 atoms): 52 s (4×4×4 k-mesh) and 55 s (16 k-points, spin-polarised, light settings) on 16 vCPUs (AMD EPYC).", "The learned potential PET-OMat, finite-difference Hessian to precondition DFT's relaxation (10 atoms): 8 s on 4 vCPUs (AMD EPYC).", "VASP, optB88-vdW relaxation (10 atoms, 16 k-points, 3 steps): 1.9 min on 16 vCPUs (AMD EPYC).", "VASP, optB88-vdW single point with band energies (10 atoms, 3×3×3 k-mesh, bands at 33 k-points): 1.9 min on 16 vCPUs (AMD EPYC).", "Together these used 90 vCPU-minutes."]}}